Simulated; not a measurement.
{"formula": "CrFe2Zn", "space_group": "Cmm2", "property": "magnetic ground state among collinear orders", "method": {"name": "r²SCAN", "program": "dft", "known_error": "On metals of V to Ni other than oxides and halides in our tests, it told rightly whether a magnet has a net moment or is an antiferromagnet in 82 of 96, made strong magnets' net moments 14% too large on average, and gave moments to 13 of 22 that have no magnetic order. Its competing phases and elements may have used any of our builds. Put on one zero, their energies agreed within 0.13 meV per atom in nine of ten, but about one magnetic run in fifty ended in another state."}, "notes": ["The moments are spins alone, and a site's is that within a sphere whose radius is about 0.4 of its atom's shortest bond.", "A label such as Fe1 counts that element's sites, in the structure's order.", "The polarisation is averaged over about 0.1 eV.", "Moments that are too large can reverse the polarisation's sign, as they do in iron.", "r²SCAN puts the magnetic metals Cr, Fe and Co too low in energy beside many of their compounds, so one that has been made can seem unstable, most of all where that element is among its competing phases.", "In our tests r²SCAN made most magnetic metals' net moments too large, a few by over half. A weak moment can be several times too large, and even a large one may not be real."], "caution": "Some of these results are doubtful; see the notes after them.", "structure": {"cell": {"a": 2.956, "b": 3.962, "c": 8.192}, "sites": [["Cr", "2a", 0, 0, 0], ["Fe", "2a", 0, 0, 0.4838], ["Fe", "2b", 0, 0.5, 0.2412], ["Zn", "2b", 0, 0.5, 0.7403]], "relaxed_in": "r²SCAN", "starting_structure": "a calculated one from the Alexandria database"}, "values": {"magnetic_order": "ferrimagnetic", "kind_of_order_is_decided_in_this_method": false, "net_moment_μB_per_formula_unit": 4.46, "magnetisation_T": 1.08, "site_moments_μB": {"Cr": -0.55, "Fe1": 2.74, "Fe2": 2.6, "Zn": -0.03}, "spin_polarisation_at_fermi_level_percent": 15, "list_of_orders": [{"order": "parallel spins on Fe1 and Fe2 with Cr opposed", "energy_meV_per_magnetic_atom": 0}, {"order": "spins opposed in all of the Cr–Fe2 pairs at 2.47 Å, none of the Cr–Cr pairs at 2.47 Å, none of the Fe1–Fe2 pairs at 2.48 Å, none of the Cr–Fe1 pairs at 4.23 Å and all of the Fe1–Fe2 pairs at 6.38 Å", "energy_meV_per_magnetic_atom": 3.0}, {"order": "spins opposed in all of the Fe1–Fe2 pairs at 2.48 Å and all at 6.38 Å (0.1 μB on Cr)", "energy_meV_per_magnetic_atom": 130}]}, "ground_state": {"method": "r²SCAN", "program": "dft", "energy_above_hull_meV_per_atom": 201}, "notes_on_the_results": {"notes": ["By their coarse meshes of k-points, the list's energies can be several meV off.", "The magnetic order is undecided, since the lowest states are too close to rank with confidence. One of them has opposed spins and no net moment, and the values are for another. Spins are opposed in all of the Cr–Fe2 pairs at 2.47 Å and in none of the Cr–Cr pairs at 2.47 Å.", "This is the lowest state found from 27 collinear starts. The list's distances and energies, per Cr or Fe atom, are from rougher runs with fewer k-points, on the structure relaxed from parallel spins. With the two compared states relaxed and with the full k-points, the best other state whose large spins aren't parallel lies 2.6 meV per Cr or Fe atom higher. The list leaves out further states, from +135 up."]}}